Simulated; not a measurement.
{"formula": "MgBeTe2", "space_group": "P-4m2", "property": "band gap", "method": {"name": "HSE06, without phonons or spin–orbit coupling, but for the values that name the coupling", "program": "dft", "known_error": "In our tests on 150 semiconductors to which it gave 1 to 4 eV, HSE06 missed the measured gap by 0.3 eV on average, and was up to about 1 eV too narrow in ionic ones."}, "notes": ["The change that spin–orbit coupling makes to the gap is from HSE06 made self-consistent with it.", "In our tests on 16 gaps under 4 eV, HSE06 with the coupling was 0.2 eV narrower than measured on average, and it can be 1 eV narrower in an ionic crystal."], "structure": {"cell": {"a": 4.203, "c": 6.247}, "sites": [["Mg", "1a", 0, 0, 0], ["Be", "1c", 0.5, 0.5, 0.5], ["Te", "2g", 0, 0.5, 0.2847]], "relaxed_in": "r²SCAN+rVV10", "starting_structure": "a calculated one from the Alexandria database"}, "values": {"band_gap_eV": 2.93, "gap_type": "direct", "valence_top_at": "Γ", "conduction_bottom_at": "Γ", "least_direct_gap_eV": 2.93, "band_gap_with_spin_orbit_eV": 2.63, "least_direct_gap_with_spin_orbit_eV": 2.63}, "ground_state": {"method": "r²SCAN+rVV10", "program": "dft", "energy_above_hull_meV_per_atom": 69, "band_gap_eV": 2.56, "band_gap_with_spin_orbit_eV": 2.29, "magnetic_order": "none"}, "run_times": {"this_property": ["HSE06 single point with band energies (4 atoms, 108 k-points, bands at 3 k-points): 16 s on 16 vCPUs (AMD EPYC).", "HSE06 single point (4 atoms, 32 k-points): 6 s on 16 vCPUs (AMD EPYC).", "HSE06+SOC single point (4 atoms, 32 k-points): 14 s on 16 vCPUs (AMD EPYC).", "Together these used 9.6 vCPU-minutes."]}}